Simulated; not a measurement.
{"formula": "SrZn(SO4)2", "space_group": "R-3", "property": "dielectric response", "method": {"name": "r²SCAN perturbation theory, at 0 K", "program": "dft", "known_error": "In our tests against measurements, in r²SCAN, electronic permittivities of main-group and closed-shell compounds were typically 4% too high (65 crystals), and static ones under 20 were 4% off (85, mostly measured at room temperature)."}, "notes": ["The indices and the reflectance, at normal incidence, hold well below the gap and above the vibrations, and the polarisability is by Clausius and Mossotti's relation. A single permittivity is a mean over directions, and the single index and the reflectance follow from the mean electronic permittivity. The principal indices are listed lowest first, and the birefringence is their spread.", "Tensors have x along a and y in the plane of a and b, and a Born tensor is that of the atom at its site's listed position, with a row for each direction of the field. An element's sites are numbered in the structure's order.", "The listed frequencies are harmonic, at Γ and transverse, with each degenerate set given once. Stability away from Γ wasn't calculated.", "The remaining notes are on the crystal's structure and ground state.", "The gap in r²SCAN is typically 20 to 30% too narrow, by our tests."], "values": {"static_permittivity": 9.49, "electronic_permittivity": 2.83, "ionic_permittivity": 6.66, "refractive_index": 1.68, "principal_refractive_indices": [1.669, 1.689, 1.689], "birefringence": 0.019, "reflectance_below_the_gap": 0.065, "electronic_polarisability_Å3_per_formula_unit": 12.7, "static_permittivity_tensor": [[9.57, 0, 0], [0, 9.57, 0], [0, 0, 9.33]], "electronic_permittivity_tensor": [[2.85, 0, 0], [0, 2.85, 0], [0, 0, 2.79]], "born_charges_e": [{"site": "Sr", "mean": 2.56, "tensor": [[2.64, 0.06, 0], [-0.06, 2.64, 0], [0, 0, 2.41]]}, {"site": "Zn", "mean": 2.6, "tensor": [[2.58, -0.35, 0], [0.35, 2.58, 0], [0, 0, 2.63]]}, {"site": "S", "mean": 3.58, "tensor": [[3.67, 0.31, 0], [-0.31, 3.67, 0], [0, 0, 3.42]]}, {"site": "O1", "mean": -1.52, "tensor": [[-1.22, -0.04, 0], [0.04, -1.22, 0], [0, 0, -2.11]]}, {"site": "O2", "mean": -1.55, "tensor": [[-1.28, 0.36, -0.01], [0.44, -2.1, 0.51], [-0.03, 0.51, -1.28]]}], "infrared_active_frequencies_cm-1": [100, 115, 127, 184, 184, 290, 449, 588, 629, 993, 1092, 1104], "permittivity_that_each_adds": [0.86, 1.56, 1.19, 1.94, 0.27, 0.12, 0.01, 0.08, 0.14, 0.0, 0.15, 0.35], "other_optical_frequencies_cm-1": [140, 205, 207, 299, 469, 604, 630, 997, 1094, 1171], "highest_polar_longitudinal_frequency_cm-1": 1207}, "structure": {"cell": {"a": 4.786, "c": 21.275}, "sites": [["Sr", "3a", 0, 0, 0], ["Zn", "3b", 0, 0, 0.5], ["S", "6c", 0, 0, 0.2468], ["O", "6c", 0, 0, 0.3166], ["O", "18f", 0.0056, 0.2974, 0.2258]], "relaxed_in": "r²SCAN", "starting_structure": "a calculated one from the Alexandria database"}, "ground_state": {"method": "r²SCAN", "program": "dft", "energy_above_hull_meV_per_atom": 24, "magnetic_order": "none"}, "notes_on_the_results": {"notes": ["Of the 6.66 that the ions add to the mean permittivity, 1.94 comes from the vibration at 184 cm⁻¹ (kinetic energy 56% Zn and 37% O), 1.56 from that at 115 cm⁻¹ (68% Sr and 22% O) and 1.19 from that at 127 cm⁻¹ (72% O and 19% Sr). The lowest vibration that adds 0.1 or more is at 100 cm⁻¹ (54% Sr, 24% O and 20% Zn), and adds 0.86. The polar vibrations' mean frequency, weighted by what each adds and taken over inverse squares, is 139 cm⁻¹.", "The lowest optical vibration's kinetic energy is 54% Sr, 24% O and 20% Zn, and the highest one's 55% O and 45% S.", "The structure's symmetry forbids piezoelectricity."]}, "run_times": {"this_property": ["r²SCAN DFPT Γ-point phonons, permittivity and Born charges with their ground state (12 atoms, 81 k-points, further k-points of its own for the field's response): 23 s on 16 vCPUs (Intel Xeon)."]}}